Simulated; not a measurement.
{"formula": "Gd2Si2O7", "space_group": "Pnma", "property": "refractive index and optical absorption", "method": {"name": "r²SCAN by independent particles, moved to HSE06's gap, without excitons, local fields, phonons or spin–orbit coupling", "program": "dft", "known_error": "We have no test on magnets, and in our tests on 54 other crystals with direct gaps over 1.2 eV, it missed the refractive index measured below the gap by 3% on average."}, "notes": ["In a magnet one shift for all transitions is crude, and those within an ion's own shell, which colour many such crystals, are missing. r²SCAN misplaces the f levels of Gd, so the transitions from or to them are unreliable.", "The onsets share the error of HSE06's gap. In our tests on 19 crystals other than halides to which it gave over 6 eV, HSE06 missed the measured gap, mostly an edge of absorption, by 0.65 eV on average, and was usually too narrow.", "The remaining notes are on the crystal's structure and ground state.", "The gap in r²SCAN is typically 20 to 30% too narrow, by our tests.", "r²SCAN can choose the wrong magnetic order, or give one to a crystal that really has none."], "caution": "The crystal's structure or ground state is in some doubt; see the notes after the results.", "structure": {"cell": {"a": 13.864, "b": 8.291, "c": 5.066}, "sites": [["Gd", "8d", 0.1255, 0.0082, 0.1617], ["Si", "4c", 0.18, 0.25, 0.6233], ["Si", "4c", 0.461, 0.25, 0.1236], ["O", "4c", 0.0796, 0.25, 0.442], ["O", "4c", 0.1546, 0.25, 0.9328], ["O", "4c", 0.4011, 0.25, 0.8503], ["O", "8d", 0.0471, 0.584, 0.7891], ["O", "8d", 0.2317, 0.0883, 0.5162]], "relaxed_in": "r²SCAN", "starting_structure": "a measured one from the Crystallography Open Database"}, "values": {"refractive_index_at_long_wavelengths": 1.73, "electronic_permittivity": 2.98, "refractive_index_at_589_nm": 1.74, "refractive_index_at_589_nm_by_polarisation": {"along a": 1.74, "along b": 1.75, "along c": 1.74}, "birefringence_at_long_wavelengths": 0.012, "birefringence_at_589_nm": 0.012, "abbe_number": 70, "onset_of_direct_absorption_at_1_per_μm_eV": 7.0, "onset_above_band_gap_eV": 0.13, "onset_of_direct_absorption_at_10_per_μm_eV": 7.66, "direct_absorption_at_589_nm_per_μm": 0, "efficiency_of_an_ideal_solar_cell_0.5_μm_thick_by_direct_absorption_percent": 0.0}, "ground_state": {"method": "r²SCAN", "program": "dft", "energy_above_hull_meV_per_atom": 0, "magnetic_order": "antiferromagnetic", "kind_of_order_is_decided_in_this_method": false}, "notes_on_the_results": {"notes": ["Every transition is moved up by 1.91 eV, which makes the least direct gap 6.87 eV, as in HSE06. That is also its band gap.", "The transition across r²SCAN's least direct gap, at Γ, is weak: its Kane energy 2|p|²/m is 0.02 eV, as a mean over polarisations (0.02 along a, 0.01 along b and 0.02 along c). Several states lie at each end, and the Kane energy is summed over those at one end. The first transition at that point whose mean Kane energy is 1 eV or more lies 1.42 eV higher.", "The polarisations' onsets lie close together: their spread, from where one reaches 1 per μm to where all do, is 0.04 eV.", "Up to 14 eV, the mean ε₂, smoothed, has peaks of 0.55 at 7.8 eV, 3.7 at 9.8 eV and 3.9 at 11.3 eV.", "The remaining notes are on the crystal's structure and ground state.", "The crystal's relaxation began in space group Pna2_1 with 44 atoms in the primitive cell, and ended within 0.03 Å of the higher symmetry of space group Pnma.", "The magnetic order is undecided, since the lowest states are too close to rank with confidence."]}, "run_times": {"this_property": ["HSE06 single point with band energies (44 atoms, 18 k-points, bands at 1 k-point, spin-polarised): 8.3 min on 32 vCPUs (AMD EPYC).", "r²SCAN single point with independent-particle optics, 2 runs (44 atoms, 72 k-points, spin-polarised): 2.6 min (1 k-point for the optics, 177 empty bands) and 40 min (223 empty bands) on 16 vCPUs (AMD EPYC).", "Together these used 16 vCPU-hours."]}}